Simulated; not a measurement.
{"fragment": "NH3", "formula": "H3N", "face": "C49-TiSi₂(021)", "about": "Part of a network of reactions for the thermal atomic layer deposition of TiSi2 on itself. The slab was cut from the crystal at rev-vdW-DF2's lattice (a = 3.537, b = 13.585, c = 3.572 Å), and is 8.6 Å thick, with its lowest 56% of atoms held and Si outermost. In rev-vdW-DF2 it had the lowest surface energy, by only 0.1%, of 34 endings of 9 low-index faces that aren't polar, each in its smallest cell, at chemical potentials midway between those of the film's equilibria with its two neighbouring solids. In rev-vdW-DF2's tests of this slab with Cl, CO and an adatom, a finer k-mesh than the energies' moved an energy of adsorption by up to 0.010 eV (0.7%), a wider cell (where the site was the same) by 0.01 eV (0.8%), and more held layers by 0.04 eV (3.3%), where the percentages are of those energies' mean size. By rev-vdW-DF2's static energies this ending would take up more Si even at the film's Si-poor limit, so a lone fragment here binds to a face that would probably be partly covered. The solid TiSi2 of a cycle's reactions is the usual form, against which this one's static energy is -0.015 eV an atom in rev-vdW-DF2. The film is taken to be this form of the crystal, though it may grow in another, or be amorphous.", "method": "Plane-wave PAW DFT. rev-vdW-DF2 made the structures and vibrations, from starts that learned potentials proposed, and r²SCAN+rVV10, optB88-vdW and RPBE are single points on those structures. optB88-vdW is close kin to rev-vdW-DF2, so their agreement shows little, and RPBE has no dispersion, so it binds large fragments too weakly. A star marks what is adsorbed. Each fragment is alone in its cell on a clean face, where a film that grows is crowded and rough. Energies are electronic, with no zero-point energy unless they say so. The slab is Ti30Si60, with its lowest 50 atoms held, in a cell of 1.36 nm² by 25 Å, with a dipole correction. Its k-mesh is 2×2 shifted for structures and 3×3 for energies, which are extrapolated from a Gaussian smearing of 0.2 eV. Each energy had a search for lower electronic states. rev-vdW-DF2's also tested for a magnet, and the other methods have spin only where it found one. Free molecules and solids were relaxed in rev-vdW-DF2 too, in cells and meshes of their own, and each method has one cutoff for them and the slab. Atoms count as bonded within 1.22 times the sum of their covalent radii plus 0.1 Å, and hollows of different stacking aren't told apart. Wavenumbers are with the slab held still, so by the reduced mass the stretch of a bond to one of its atoms is too low, by up to about half where that atom is much the lighter.", "search": "The learned potential PET-MAD relaxed 32 starts, which were made by docking it at random sites. It then tried 16 changes to the lowest. Another learned potential relaxed 96 more starts. DFT relaxed 5 of the proposed structures.", "known_errors": ["Against 9 binding energies of H, O and small molecules on Ru, Rh and Ir, derived from measurements, the mean absolute error was 0.33 eV (29% of the mean size) in rev-vdW-DF2, 0.49 (43%) in r²SCAN+rVV10, 0.33 (29%) in optB88-vdW and 0.29 (25%) in RPBE. In rev-vdW-DF2, all of them were too strong. RPBE's error is mostly that of NH₃ and two alkanes, which it binds too weakly or not at all. In rev-vdW-DF2, 7 differences between them of over 0.2 eV (0.61 on average) were 25% off, and 100% had the right sign. So rev-vdW-DF2 missed our pass mark (0.2 eV and 25%, with differences under 50% off and 85% right in sign). Trends between faces are barely tested. No measured case had a halogen, a precursor or a large ligand, or was on Mo or a compound.", "A random 75 early fragments were searched again, about three times as hard and from another seed. In rev-vdW-DF2 that found a state over 0.1 eV lower (3% of a mean formation energy) in 6 of them, by at most 0.8 eV. The larger ones among them had had about 50 to 65 starts on PET-MAD, where later ones have 112."], "adsorption_energy_eV": {"reaction": "NH3(g) → NH3*", "rev-vdW-DF2": -0.76, "r²SCAN+rVV10": -0.81, "optB88-vdW": -0.75, "RPBE": -0.29, "range": "0.52 eV, 80% of their mean size (0.06 eV without RPBE)", "signs": "agree"}, "desorption": {"about": "Whole, by detailed balance with an ideal gas, assuming that every collision sticks with no barrier, on 15 sites a nm². It may react sooner. The adsorbate's atoms vibrate harmonically on a rigid slab, with imaginary modes and those under 50 cm⁻¹ raised to that, which understates the entropy of what is loosely bound.", "°C": [200, 300, 400], "rev-vdW-DF2_zero_point_change_on_adsorbing_eV": 0.11, "free_energy_of_adsorption_at_10_Pa_eV": {"rev-vdW-DF2": [0.44, 0.67, 0.9], "r²SCAN+rVV10": [0.39, 0.62, 0.85], "optB88-vdW": [0.45, 0.68, 0.91]}, "log10_rate_constant_per_s": {"rev-vdW-DF2": [9.0, 10.1, 11.0], "r²SCAN+rVV10": [8.4, 9.7, 10.6], "optB88-vdW": [9.1, 10.2, 11.0], "range": [0.7, 0.5, 0.4]}, "unbound_at_this_structure_or_too_weakly_bound_for_a_rate_in": ["RPBE"]}, "in_rev-vdW-DF2": {"bonded": "N to 1 Ti", "bonds_to_the_slab_Å": {"N1–Ti(s)": [2.32]}, "own_bonds_Å": {"N1–H2": 1.03, "N1–H3": 1.03, "N1–H4": 1.03}, "bader_charge_e": 0.02, "bader_charges_e": {"N1": -1.08, "H2": 0.36, "H3": 0.37, "H4": 0.37}, "work_function_eV": {"clean": 4.95, "with_it": 4.44}, "d_band_centre_of_the_bonded_atoms_when_clean_eV": 1.01, "largest_move_of_a_slab_atom_Å": 0.21, "wavenumbers_cm-1": "117 185 260 280 576 582 1175 1573 1576 3296 3408 3419", "poses_and_their_eV_above_it_on_the_structures_mesh": [["N to 1 Ti", 0.0], ["N to 1 Si", 0.06], ["N to 1 Si", 0.1]], "structure_Å": "N1 0.00 0.00 1.46; H2 0.58 0.67 1.99; H3 -0.98 0.14 1.74; H4 0.27 -0.95 1.74; Ti(s) 0.21 0.24 -0.84"}, "run_times": ["a search for a fragment's poses with the learned potential PET-MAD (94 atoms): 169 s on 16 vCPUs (AMD EPYC).", "relaxations with a learned potential, and not DFT (94 atoms): 9 s on one shared H100.", "rev-vdW-DF2 relaxation of a slab, 6 runs (90 to 94 atoms): 52 to 189 s each on 16 vCPUs (AMD EPYC, Intel Xeon).", "rev-vdW-DF2 single point on a slab, with a search for lower electronic states, 4 runs (90 to 94 atoms): 31 to 390 s each on 16 vCPUs (AMD EPYC, Intel Xeon).", "r²SCAN+rVV10 single point on a slab, with a search for lower electronic states, 2 runs (90 to 94 atoms): 119 to 157 s each on 16 vCPUs (AMD EPYC).", "optB88-vdW single point on a slab, with a search for lower electronic states, 2 runs (90 to 94 atoms): 33 to 49 s each on 16 vCPUs (AMD EPYC).", "RPBE single point on a slab, with a search for lower electronic states, 2 runs (90 to 94 atoms): 34 to 44 s each on 16 vCPUs (AMD EPYC).", "rev-vdW-DF2 force constants of an adsorbate by finite differences in the DFT code (94 atoms): 556 s on 16 vCPUs (Intel Xeon)."]}